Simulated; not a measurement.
{"material": "amorphous SiO₂/largely crystalline HfO₂ with an oxide layer of 75% B and 25% Tm", "family": "dipole layers between amorphous silica and largely crystalline hafnia", "design": {"dopant": "Tm", "codopant": "B", "share": 75}, "added_cations_1e14_per_cm2": {"B": 5.44, "Tm": 1.81}, "method": "Learned potentials made this structure. NEP89 quenched the two films, and PET-MAD relaxed them, and then, with every mass set to 25 u, melted the middle of the stack at 5000 K, held it at 3200 K for 4.5 ps, cooled it to 1400 K in 9 ps and then to 100 K, and relaxed it. r²SCAN in our DFT code at 500 eV (PAW, Γ point, dipole correction) then relaxed it for up to 12 steps, towards 0.12 eV/Å. Atoms tagged 0 stayed where the potentials put them, and those tagged 2 moved as one body. The undoped stacks' and crystalline oxides' values were calculated beforehand in our DFT code, with the same PAW files. A threshold shift is the vacuum step of a blank, which is the same stack with a layer of HfO₂, less this stack's. The learned potential is poor for open 4f shells, so it melted Lu in place of Tm, and only the DFT relaxation tells the two apart. There Tm is trivalent, with its 4f electrons held in the core, so their levels are left out of the gap.", "check_against_measurements": "This method missed its check: for six elements, differences between mean shifts were 0.32 V off, where 0.25 was allowed and predicting no change gives 0.44. That supports a large change's direction, and not its size. The other quantities are unchecked. No measured shift was compared for B. No measured shift was compared for Tm.", "limits": "There is no silicon channel, gate metal or fixed charge, and the layer was put at the interface by hand. The potentials have no explicit long-range electrostatics. PET-MAD's energies favour large dipoles more than r²SCAN's do, so it probably exaggerates differences between layers. The slab's free faces can set its gap. The melt's height is fixed by an assumed volume for each oxide, which the added thickness mostly repeats.", "note": "This is one small glass. Its step scatters from glass to glass by 0.6 to 1.2 V, depending on the layer, so only the mean of many is a prediction. A state's shares are as our DFT code divides it among the atoms, and another division would give other shares.", "caution": "Some of these results are doubtful; see the notes after them.", "zero_of_the_shifts": "The blank only adds HfO₂ to HfO₂, which should shift nothing, yet its vacuum step lies 0.26 ± 0.05 V from that of the stack with no layer, for an unknown cause. So the zero of these shifts is unsure by about that much, and those from the blank were mostly more negative than the measured ones. This layer's mean shift is negative from the blank and positive from the stack with no layer, so the calculation doesn't show which way it moves a threshold.", "threshold_shift_of_all_cells_V": {"mean": -0.228, "standard_error": 0.086, "cells": 127, "mean_from_the_stack_with_no_layer": 0.036}, "r2SCAN": {"vacuum_step_hafnia_less_silica_eV": -1.278, "slab_gap_eV": 4.016, "highest_filled_state_shares": {"O": 0.95, "Si": 0.0, "Hf": 0.05, "B": 0.0, "Tm": 0.0}, "lowest_empty_state_shares": {"O": 0.45, "Si": 0.0, "Hf": 0.54, "B": 0.0, "Tm": 0.01}, "threshold_shift_V": -0.104, "largest_force_left_eV_per_angstrom": 0.068, "dopants": {"B": {"effective_coordination_number": 2.97, "oxygen_bond_angstrom": 1.367, "share_of_its_oxygens_on_Si": 0.27, "share_of_its_oxygens_on_Hf": 0.6}, "Tm": {"effective_coordination_number": 5.54, "oxygen_bond_angstrom": 2.244, "share_of_its_oxygens_on_Si": 0.1, "share_of_its_oxygens_on_Hf": 1.0}}, "Si_O_Si_bridges": 44, "oxygens_on_one_Si": 8, "O_O_bonds": 0}, "structure_from_the_learned_potentials": {"cell_angstrom": [10.5, 10.5, 29.0], "elements": "O O O O O O O O Si O Si O O O Si O Si O O Si O Si O O Si Si Si O O O Si O O O Si O Si O O O Si O O O O O O O O Si Si Si Si O Si O O O O Si O O Si O Si O Si O O O Si Si Hf O O Hf Hf O O O O Hf O O O O O Hf O Hf O O O O Hf O O Hf O Hf O Hf O O O O O O Hf O O O O Hf Hf Hf O Hf O O Hf O O O Hf O Hf O O O Hf Hf O O Hf O Hf O O O Hf O Hf O O B O Tm O B O B O O O O B Tm O O O O B B", "tags": "00101010110110110010100000011110010101010110100010100010111100111010101121212222121221211112112121121212221122221211212211212212212211211112121111111111111111111111", "positions_angstrom": [[5.346, 7.885, 5.666], [6.791, 5.822, 6.067], [5.696, 6.938, 14.557], [0.037, 2.566, 6.882], [6.004, 4.131, 12.51], [3.437, 4.273, 8.301], [8.453, 4.997, 12.31], [1.665, 0.792, 5.914], [3.972, 7.216, 11.578], [9.892, 2.236, 11.639], [1.586, 2.216, 6.676], [7.192, 4.996, 10.017], [1.462, 8.921, 11.68], [2.336, 8.826, 7.412], [7.127, 10.302, 9.516], [1.608, 3.284, 10.098], [7.77, 0.373, 6.515], [4.191, 5.452, 6.042], [7.51, 2.731, 11.035], [1.474, 7.513, 7.889], [5.833, 0.652, 9.925], [8.383, 5.905, 6.336], [7.542, 0.557, 8.11], [5.347, 9.317, 7.862], [9.937, 8.491, 6.126], [5.214, 8.133, 8.977], [2.143, 9.734, 6.051], [1.542, 3.994, 16.118], [4.217, 8.277, 12.767], [4.145, 7.948, 10.137], [2.19, 10.331, 11.729], [5.153, 6.782, 8.062], [8.458, 3.424, 8.201], [1.851, 2.597, 12.637], [2.932, 2.97, 9.116], [3.619, 10.426, 11.004], [5.375, 6.476, 6.465], [6.326, 9.568, 13.566], [8.534, 5.994, 7.961], [2.486, 6.594, 11.669], [9.028, 3.075, 6.703], [5.857, 1.201, 15.017], [9.791, 4.829, 10.101], [8.937, 9.77, 6.216], [10.315, 6.903, 11.541], [9.098, 7.178, 5.589], [3.725, 9.862, 5.61], [1.899, 6.135, 7.109], [8.301, 0.222, 10.597], [8.52, 4.809, 9.072], [5.283, 8.38, 13.988], [2.922, 4.879, 6.87], [5.168, 9.394, 6.234], [10.449, 7.977, 7.58], [6.323, 0.714, 13.523], [0.84, 8.941, 5.347], [6.685, 8.7, 9.658], [1.264, 0.81, 10.853], [7.836, 1.139, 13.056], [0.959, 2.34, 11.251], [6.382, 10.398, 5.801], [2.355, 1.893, 8.062], [1.245, 7.449, 11.066], [4.045, 2.432, 10.174], [8.423, 1.525, 11.573], [8.192, 1.866, 6.007], [4.699, 1.123, 10.905], [2.261, 3.598, 6.078], [1.481, 7.352, 9.476], [8.988, 4.465, 5.852], [9.914, 5.325, 11.679], [7.251, 4.267, 11.482], [3.911, 2.463, 23.228], [8.761, 3.221, 18.555], [2.622, 4.216, 23.598], [4.815, 6.833, 16.458], [1.245, 4.215, 22.128], [0.123, 9.465, 21.831], [7.903, 5.958, 21.637], [7.897, 9.46, 21.637], [5.259, 1.32, 12.423], [3.907, 9.463, 23.228], [3.536, 3.069, 18.33], [5.376, 5.964, 21.83], [5.062, 7.713, 23.649], [6.109, 4.191, 19.931], [2.649, 9.463, 21.645], [8.155, 9.198, 19.246], [0.538, 4.672, 12.628], [1.147, 8.218, 18.123], [0.329, 2.152, 15.399], [7.867, 7.712, 23.589], [6.191, 0.619, 19.993], [4.291, 6.225, 18.596], [1.244, 7.716, 22.13], [8.341, 6.962, 19.29], [2.616, 0.713, 23.6], [4.445, 9.452, 19.81], [4.875, 8.903, 17.945], [3.913, 5.963, 23.226], [3.797, 0.849, 19.69], [6.496, 4.215, 22.123], [7.226, 10.043, 17.636], [10.308, 7.716, 23.653], [5.063, 4.214, 23.65], [2.619, 7.716, 23.601], [0.836, 7.561, 20.068], [3.768, 0.858, 16.857], [9.156, 9.463, 23.221], [2.653, 5.967, 21.644], [0.125, 2.466, 21.832], [5.372, 9.465, 21.833], [6.166, 8.04, 20.018], [9.158, 2.464, 23.221], [5.1, 2.424, 19.507], [2.024, 4.46, 13.98], [5.059, 0.714, 23.652], [2.29, 0.842, 18.31], [7.866, 0.716, 23.586], [10.306, 0.714, 23.65], [10.091, 6.059, 19.665], [0.826, 2.35, 17.749], [7.869, 4.217, 23.598], [2.57, 9.333, 18.97], [6.489, 0.715, 22.12], [7.9, 2.472, 21.638], [7.912, 1.576, 17.838], [0.128, 5.966, 21.837], [10.31, 4.213, 23.652], [1.102, 0.976, 19.962], [1.242, 0.715, 22.128], [9.157, 5.962, 23.224], [4.596, 8.924, 15.385], [0.658, 6.155, 18.007], [6.492, 7.715, 22.12], [2.59, 7.292, 16.678], [5.399, 10.276, 16.623], [8.722, 1.389, 16.074], [1.853, 6.332, 14.622], [2.651, 2.461, 21.646], [6.233, 6.134, 19.173], [5.373, 2.465, 21.832], [10.201, 2.403, 19.656], [1.29, 10.065, 16.911], [5.029, 6.021, 11.664], [0.641, 9.61, 15.794], [0.764, 8.257, 15.496], [2.616, 5.031, 17.865], [2.401, 0.377, 13.28], [2.462, 1.718, 13.549], [3.007, 2.418, 14.56], [9.907, 1.125, 15.521], [10.269, 10.367, 15.082], [8.934, 0.695, 19.347], [6.53, 6.378, 17.281], [3.819, 4.69, 13.251], [1.768, 7.281, 15.547], [4.456, 2.807, 16.112], [5.987, 2.15, 17.666], [9.8, 8.863, 18.289], [4.104, 4.948, 16.213], [0.566, 4.233, 20.012], [4.92, 4.952, 12.526], [0.856, 2.87, 16.441]]}, "structure_after_r2SCAN": {"cell_angstrom": [10.5, 10.5, 29.0], "elements": "O O O O O O O O Si O Si O O O Si O Si O O Si O Si O O Si Si Si O O O Si O O O Si O Si O O O Si O O O O O O O O Si Si Si Si O Si O O O O Si O O Si O Si O Si O O O Si Si Hf O O Hf Hf O O O O Hf O O O O O Hf O Hf O O O O Hf O O Hf O Hf O Hf O O O O O O Hf O O O O Hf Hf Hf O Hf O O Hf O O O Hf O Hf O O O Hf Hf O O Hf O Hf O O O Hf O Hf O O B O Tm O B O B O O O O B Tm O O O O B B", "tags": "00101010110110110010100000011110010101010110100010100010111100111010101121212222121221211112112121121212221122221211212211212212212211211112121111111111111111111111", "positions_angstrom": [[5.346, 7.885, 5.666], [6.791, 5.822, 6.067], [5.65, 6.924, 14.414], [0.037, 2.566, 6.882], [5.979, 4.128, 12.45], [3.437, 4.273, 8.301], [8.423, 4.996, 12.287], [1.665, 0.792, 5.914], [3.929, 7.196, 11.501], [9.881, 2.231, 11.596], [1.586, 2.216, 6.676], [7.181, 4.998, 9.993], [1.453, 8.915, 11.659], [2.336, 8.826, 7.412], [7.116, 10.292, 9.503], [1.589, 3.292, 10.054], [7.77, 0.373, 6.515], [4.191, 5.452, 6.042], [7.506, 2.726, 10.987], [1.474, 7.513, 7.889], [5.821, 0.645, 9.887], [8.383, 5.905, 6.336], [7.542, 0.557, 8.11], [5.347, 9.317, 7.862], [9.937, 8.491, 6.126], [5.214, 8.133, 8.977], [2.143, 9.734, 6.051], [1.412, 4.069, 15.955], [4.182, 8.283, 12.66], [4.091, 7.954, 10.078], [2.173, 10.329, 11.676], [5.153, 6.782, 8.062], [8.458, 3.424, 8.201], [1.85, 2.602, 12.55], [2.932, 2.97, 9.116], [3.597, 10.427, 10.943], [5.375, 6.476, 6.465], [6.33, 9.551, 13.454], [8.534, 5.994, 7.961], [2.45, 6.567, 11.621], [9.028, 3.075, 6.703], [5.849, 1.199, 14.915], [9.785, 4.838, 10.09], [8.937, 9.77, 6.216], [10.274, 6.917, 11.538], [9.098, 7.178, 5.589], [3.725, 9.862, 5.61], [1.899, 6.135, 7.109], [8.296, 0.208, 10.572], [8.52, 4.809, 9.072], [5.27, 8.373, 13.851], [2.922, 4.879, 6.87], [5.168, 9.394, 6.234], [10.449, 7.977, 7.58], [6.328, 0.695, 13.438], [0.84, 8.941, 5.347], [6.671, 8.69, 9.671], [1.241, 0.801, 10.796], [7.837, 1.141, 13.006], [0.939, 2.333, 11.189], [6.382, 10.398, 5.801], [2.355, 1.893, 8.062], [1.209, 7.446, 11.054], [4.04, 2.441, 10.17], [8.42, 1.521, 11.526], [8.192, 1.866, 6.007], [4.685, 1.114, 10.864], [2.261, 3.598, 6.078], [1.445, 7.347, 9.469], [8.988, 4.465, 5.852], [9.88, 5.339, 11.662], [7.239, 4.255, 11.447], [3.817, 2.52, 22.997], [8.707, 3.263, 18.3], [2.528, 4.274, 23.367], [4.71, 6.861, 16.295], [1.152, 4.272, 21.897], [0.029, 9.523, 21.6], [7.809, 6.016, 21.406], [7.804, 9.518, 21.406], [5.254, 1.31, 12.37], [3.814, 9.52, 22.998], [3.475, 3.131, 18.127], [5.282, 6.022, 21.599], [4.968, 7.771, 23.418], [6.024, 4.236, 19.728], [2.555, 9.521, 21.414], [8.066, 9.257, 19.032], [0.502, 4.65, 12.568], [1.032, 8.278, 17.894], [0.241, 2.226, 15.159], [7.773, 7.769, 23.358], [6.11, 0.67, 19.776], [4.187, 6.271, 18.417], [1.151, 7.774, 21.899], [8.243, 7.007, 19.064], [2.523, 0.771, 23.369], [4.335, 9.495, 19.607], [4.786, 8.91, 17.76], [3.819, 6.02, 22.995], [3.706, 0.884, 19.48], [6.403, 4.272, 21.892], [7.139, 10.088, 17.44], [10.214, 7.773, 23.422], [4.97, 4.271, 23.42], [2.525, 7.774, 23.37], [0.718, 7.628, 19.838], [3.718, 0.904, 16.704], [9.062, 9.52, 22.99], [2.559, 6.024, 21.414], [0.032, 2.523, 21.601], [5.278, 9.523, 21.602], [6.083, 8.09, 19.803], [9.064, 2.522, 22.99], [5.012, 2.458, 19.316], [1.997, 4.487, 13.89], [4.965, 0.772, 23.422], [2.198, 0.866, 18.091], [7.772, 0.774, 23.355], [10.212, 0.772, 23.419], [9.994, 6.11, 19.438], [0.744, 2.375, 17.517], [7.775, 4.274, 23.368], [2.477, 9.375, 18.736], [6.395, 0.773, 21.89], [7.806, 2.53, 21.407], [7.843, 1.616, 17.609], [0.035, 6.024, 21.606], [10.217, 4.27, 23.421], [1.016, 1.027, 19.74], [1.149, 0.772, 21.897], [9.064, 6.02, 22.993], [4.544, 8.93, 15.218], [0.542, 6.229, 17.783], [6.398, 7.772, 21.889], [2.498, 7.349, 16.487], [5.308, 10.289, 16.455], [8.676, 1.397, 15.869], [1.793, 6.386, 14.423], [2.557, 2.519, 21.415], [6.143, 6.174, 18.985], [5.28, 2.523, 21.601], [10.125, 2.452, 19.42], [1.19, 10.126, 16.681], [4.998, 6.011, 11.578], [0.562, 9.661, 15.555], [0.684, 8.305, 15.282], [2.5, 5.067, 17.719], [2.381, 0.388, 13.221], [2.424, 1.728, 13.479], [2.946, 2.425, 14.502], [9.848, 1.172, 15.273], [10.224, 10.425, 14.814], [8.849, 0.757, 19.138], [6.417, 6.348, 17.093], [3.798, 4.676, 13.165], [1.689, 7.33, 15.349], [4.437, 2.874, 15.972], [5.932, 2.225, 17.501], [9.695, 8.937, 18.051], [3.951, 4.996, 16.034], [0.51, 4.293, 19.771], [4.894, 4.946, 12.445], [0.75, 2.918, 16.225]]}, "notes_on_the_results": {"known_limit": "Where our DFT code holds a lanthanide's 4f shell in the core, it uses pslibrary's PAW files with an added f projector. That projector was set by agreement with VASP, so a repeat in VASP isn't wholly independent. "}, "run_times": ["melt and quench of 2 cells with the learned potential PET-MAD, 64 runs (164 atoms): 2,099 to 4,952 s each on 4 vCPUs (AMD EPYC, Intel Xeon).", "r²SCAN relaxation in our DFT code, 128 runs (164 atoms): 104 to 811 s each on 16 vCPUs (AMD EPYC, Intel Xeon).", "HSE06 single point in our DFT code, 4 runs (164 atoms): 453 to 1,046 s each on 16 vCPUs (AMD EPYC, Intel Xeon)."]}